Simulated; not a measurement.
{"formula": "CsZn2HP2O8", "space_group": "Cmce", "property": "effective masses", "method": {"name": "r²SCAN without spin–orbit coupling or phonons, as the bare bands' conductivity masses, averaged over each edge's carriers at 300 K", "program": "The DFT code and BoltzTraP2 26.3.1", "known_error": "We have no test on bands as narrow as its holes', whose masses depend strongly on the functional, and whose real carriers often hop as small polarons, while in our tests the electrons' masses of 12 semiconductors were 8% off HSE06's."}, "notes": ["A carrier's mass is the harmonic mean over directions.", "The distance to the next band is the least at one k-point, among the states within 0.1 eV of the edge.", "The remaining notes are on the crystal's structure and ground state.", "The gap in r²SCAN is typically 20 to 30% too narrow, by our tests."], "structure": {"cell": {"a": 6.572, "b": 15.94, "c": 7.806}, "sites": [["Cs", "4a", 0, 0, 0], ["Zn", "8e", 0.25, 0.2325, 0.25], ["H", "4b", 0.5, 0, 0], ["P", "8f", 0, 0.1426, 0.5416], ["O", "8f", 0, 0.0522, 0.611], ["O", "8f", 0, 0.203, 0.7016], ["O", "16g", 0.1946, 0.1585, 0.4397]], "relaxed_in": "r²SCAN", "starting_structure": "a calculated one from the Materials Project"}, "values": {"electron_mass_mₑ": 0.52, "electron_masses_by_direction_mₑ": {"along a": 0.49, "along c": 0.5, "along b": 0.6}, "electron_density_of_states_mass_mₑ": 0.52, "effective_density_of_conduction_states_at_300_K_per_cm3": 9.4e+18, "conduction_bottom_at": "Γ", "distance_to_the_next_conduction_band_eV": 2.07, "hole_mass_mₑ": 7.2, "hole_masses_by_direction_mₑ": {"along a": 4.3, "along c": 8.5, "along b": 14}, "hole_density_of_states_mass_mₑ": 6.6, "effective_density_of_valence_states_at_300_K_per_cm3": 4.3e+20, "valence_top_at": "Γ", "distance_to_the_next_valence_band_eV": 0.0}, "ground_state": {"method": "r²SCAN", "program": "dft", "energy_above_hull_meV_per_atom": 0, "magnetic_order": "none"}, "run_times": {"this_property": ["r²SCAN single point with band energies, 5 runs (28 atoms, 24 k-points): from 13 s (bands at 37 k-points) to 32 s (bands at 320 k-points) on 16 vCPUs (AMD EPYC), summing to 1.9 min.", "BoltzTraP2, band interpolation and Boltzmann transport (28 atoms, 7 bands, 379 irreducible k-points): 4 s on 4 vCPUs (Intel Xeon).", "Together these used 31 vCPU-minutes."]}}